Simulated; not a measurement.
{"formula": "BiMg2AlO6", "space_group": "R3", "property": "Seebeck coefficient against doping and temperature", "of": {"carriers": "holes"}, "method": {"name": "Boltzmann equation at a constant relaxation time, on r²SCAN's bands with spin–orbit coupling", "program": "The DFT code and BoltzTraP2 26.3.1", "known_error": "In our only tests with gaps over 1 eV in r²SCAN, on three oxides and TiCoSb, whose gaps reach 2.2 eV, it fell short of all 14 measured coefficients, typically by a third."}, "notes": ["BoltzTraP2 interpolated the bands from 180 k-points that symmetry leaves distinct, and misses further points near the edges by about 1 meV.", "Each mass is that of one parabolic band with as many holes and the same conductivity or Seebeck coefficient.", "The values without an axis are for grains of all orientations side by side.", "While one sign of carrier conducts, the coefficient depends on how the relaxation time changes with energy, and not on its length. The second set of values has scattering in proportion to the density of states, which in doped crystals missed measurements by more, nearly always falling short, and sometimes had the wrong sign.", "Doping only moves the Fermi level in the static crystal's bands, which is crude at 10²¹ per cm³. Phonon drag and polarons are left out, and whether the crystal can be so doped or so heated isn't calculated.", "The remaining notes are on the crystal's structure and ground state.", "The gap in r²SCAN is typically 20 to 30% too narrow, by our tests."], "caution": "Some of these results are doubtful; see the notes after them.", "values": {"net_doping_per_cm3": [1e+18, 1e+19, 1e+20, 1e+21], "seebeck_coefficient_microvolt_per_K": {"300 K": [767, 569, 371, 182], "600 K": [848, 650, 451, 256], "900 K": [885, 687, 489, 291]}, "seebeck_coefficient_with_scattering_by_density_of_states_microvolt_per_K": {"300 K": [719, 521, 327, 153], "600 K": [803, 604, 406, 212], "900 K": [844, 646, 447, 250]}, "seebeck_coefficient_by_axis_microvolt_per_K": {"a": {"300 K": [754, 556, 359, 173], "600 K": [843, 645, 447, 253], "900 K": [882, 684, 486, 289]}, "c": {"300 K": [785, 587, 389, 194], "600 K": [853, 655, 457, 260], "900 K": [889, 690, 492, 294]}}, "conductivity_over_relaxation_time_1e18_per_ohm_m_s": {"300 K": [0.0068, 0.068, 0.68, 6.3], "600 K": [0.0057, 0.057, 0.56, 5.5], "900 K": [0.0047, 0.047, 0.47, 4.5]}, "conductivity_over_relaxation_time_by_axis_1e18_per_ohm_m_s": {"a": {"300 K": [0.006, 0.06, 0.59, 5.3], "600 K": [0.0047, 0.047, 0.47, 4.5], "900 K": [0.0038, 0.038, 0.38, 3.7]}, "c": {"300 K": [0.0084, 0.084, 0.84, 8.3], "600 K": [0.0076, 0.076, 0.76, 7.5], "900 K": [0.0064, 0.064, 0.64, 6.3]}}, "fermi_level_below_the_valence_band_top_eV": {"300 K": [-0.17, -0.11, -0.05, 0.02], "600 K": [-0.39, -0.28, -0.16, -0.03], "900 K": [-0.64, -0.46, -0.28, -0.1]}, "conductivity_mass_in_electron_masses": {"300 K": [4.1, 4.1, 4.2, 4.5], "600 K": [5.0, 5.0, 5.0, 5.1], "900 K": [6.0, 6.0, 6.1, 6.2]}, "seebeck_mass_in_electron_masses": {"300 K": [8.3, 8.3, 8.3, 8.2], "600 K": [7.8, 7.8, 7.8, 7.7], "900 K": [6.9, 6.9, 6.9, 6.8]}, "highest_power_factor_over_relaxation_time_1e10_W_per_m_K2_s": {"300 K": 21, "600 K": 36, "900 K": 38}, "doping_at_that_power_factor_per_cm3": {"300 K": 1e+21, "600 K": 1e+21, "900 K": 1e+21}, "seebeck_coefficient_at_that_power_factor_microvolt_per_K": {"300 K": 182, "600 K": 256, "900 K": 291}, "gap_of_these_bands_eV": 2.15}, "structure": {"cell": {"a": 5.16, "c": 13.778}, "sites": [["Bi", "3a", 0, 0, 0], ["Mg", "3a", 0, 0, 0.2084], ["Mg", "3a", 0, 0, 0.7125], ["Al", "3a", 0, 0, 0.5014], ["O", "9b", 0.0078, 0.641, 0.7715], ["O", "9b", 0.0443, 0.3807, 0.2651]], "relaxed_in": "r²SCAN", "starting_structure": "a calculated one from the Alexandria database"}, "ground_state": {"method": "r²SCAN", "program": "dft", "energy_above_hull_meV_per_atom": 50, "magnetic_order": "none"}, "notes_on_the_results": {"notes": ["The bands have a gap of 2.15 eV, against a gap of 2.13 eV without spin–orbit coupling.", "Within 0.3 eV of their top, the valence bands have maxima at a point near k = (0.29, −0.15, 0.05) (6 valleys), at the zone-boundary point k = (0, 0.5, 1) (3 valleys, 0.15 eV lower), at the zone-boundary point k = (0, 0, 1.5) (one valley, in one spin–orbit branch, 0.18 eV lower) and at Γ (one valley, 0.20 eV lower). Here k is in the reciprocal axes of the conventional cell. Valleys with a barrier of under 15 meV between them count as one. Where the coupling parts the spins, a valley that is named for a point may lie beside it.", "The highest power factor is sought among the dopings of 10¹⁷ to 10²¹ per cm³ that give the coefficient the carriers' own sign, and leave the Fermi level within 0.5 eV of the gap. At 300, 600 and 900 K it is still rising at one of those limits."]}, "run_times": {"this_property": ["r²SCAN+SOC single point with band energies, 3 runs (10 atoms, 98 k-points): from 8 s (bands at 125 k-points) to 12 s (bands at 60 k-points) on 16 vCPUs, summing to 29 s.", "BoltzTraP2, band interpolation and Boltzmann transport (10 atoms, 20 bands, 180 irreducible k-points): 10 s on 4 vCPUs (AMD EPYC).", "BoltzTraP2, band interpolation and search for valleys (10 atoms, 20 bands, 180 irreducible k-points): 3 s on 4 vCPUs (AMD EPYC).", "Together these used 8.6 vCPU-minutes."]}}